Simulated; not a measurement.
{"formula": "K2AgAs", "space_group": "Cmcm", "property": "Seebeck coefficient against doping and temperature", "of": {"carriers": "holes"}, "method": {"name": "Boltzmann equation at a constant relaxation time, on HSE06's bands with spin–orbit coupling, as our own script fitted them to its levels and r²SCAN's", "program": "The DFT code and BoltzTraP2 26.3.1", "known_error": "In our only tests with gaps over 1 eV in r²SCAN, on three oxides and TiCoSb, whose gaps reach 2.2 eV, it fell short of all 14 measured coefficients, typically by a third."}, "notes": ["BoltzTraP2 interpolated the bands from 262 k-points that symmetry leaves distinct, and misses further points near the edges by about 1 meV.", "Each mass is that of one parabolic band with as many holes and the same conductivity or Seebeck coefficient.", "The values without an axis are for grains of all orientations side by side.", "While one sign of carrier conducts, the coefficient depends on how the relaxation time changes with energy, and not on its length. The second set of values has scattering in proportion to the density of states, which in doped crystals missed measurements by more, nearly always falling short, and sometimes had the wrong sign.", "Doping only moves the Fermi level in the static crystal's bands, which is crude at 10²¹ per cm³. Phonon drag and polarons are left out, and whether the crystal can be so doped or so heated isn't calculated.", "The remaining notes are on the crystal's structure and ground state.", "The gap in r²SCAN+rVV10 is typically 20 to 30% too narrow, by our tests."], "caution": "Some of these results are doubtful; see the notes after them.", "values": {"net_doping_per_cm3": [1e+18, 1e+19, 1e+20, 1e+21], "seebeck_coefficient_microvolt_per_K": {"300 K": [630, 434, 252, 118], "600 K": [754, 556, 360, 177], "900 K": [808, 610, 413, 221]}, "seebeck_coefficient_with_scattering_by_density_of_states_microvolt_per_K": {"300 K": [522, 326, 144, 43], "600 K": [656, 458, 265, 113], "900 K": [739, 542, 347, 175]}, "seebeck_coefficient_by_axis_microvolt_per_K": {"a": {"300 K": [590, 394, 210, 92], "600 K": [721, 523, 329, 158], "900 K": [782, 584, 387, 200]}, "b": {"300 K": [650, 453, 269, 125], "600 K": [757, 558, 362, 172], "900 K": [810, 612, 414, 222]}, "c": {"300 K": [643, 446, 263, 123], "600 K": [766, 568, 372, 189], "900 K": [817, 619, 421, 228]}}, "conductivity_over_relaxation_time_1e18_per_ohm_m_s": {"300 K": [0.011, 0.11, 1.1, 8.9], "600 K": [0.0084, 0.084, 0.83, 7.4], "900 K": [0.0069, 0.069, 0.69, 6.4]}, "conductivity_over_relaxation_time_by_axis_1e18_per_ohm_m_s": {"a": {"300 K": [0.0097, 0.095, 0.85, 4.9], "600 K": [0.0052, 0.052, 0.5, 3.9], "900 K": [0.0038, 0.038, 0.37, 3.3]}, "b": {"300 K": [0.011, 0.11, 1.1, 10], "600 K": [0.0088, 0.088, 0.87, 7.9], "900 K": [0.0073, 0.073, 0.72, 6.7]}, "c": {"300 K": [0.014, 0.14, 1.3, 12], "600 K": [0.011, 0.11, 1.1, 10], "900 K": [0.0097, 0.097, 0.96, 9.2]}}, "fermi_level_below_the_valence_band_top_eV": {"300 K": [-0.12, -0.06, 0.01, 0.1], "600 K": [-0.31, -0.19, -0.07, 0.07], "900 K": [-0.53, -0.36, -0.18, 0.02]}, "conductivity_mass_in_electron_masses": {"300 K": [2.5, 2.5, 2.6, 3.1], "600 K": [3.4, 3.4, 3.4, 3.8], "900 K": [4.1, 4.1, 4.1, 4.4]}, "seebeck_mass_in_electron_masses": {"300 K": [2.9, 2.9, 3.2, 4.4], "600 K": [3.7, 3.8, 3.8, 3.9], "900 K": [3.8, 3.8, 3.8, 3.8]}, "highest_power_factor_over_relaxation_time_1e10_W_per_m_K2_s": {"300 K": 12, "600 K": 23, "900 K": 31}, "doping_at_that_power_factor_per_cm3": {"300 K": 9e+20, "600 K": 1e+21, "900 K": 1e+21}, "seebeck_coefficient_at_that_power_factor_microvolt_per_K": {"300 K": 122, "600 K": 177, "900 K": 221}, "gap_of_these_bands_eV": 1.81}, "structure": {"cell": {"a": 9.894, "b": 7.873, "c": 5.949}, "sites": [["K", "8g", 0.1713, 0.3577, 0.25], ["Ag", "4a", 0, 0, 0], ["As", "4c", 0, 0.7391, 0.25]], "relaxed_in": "r²SCAN+rVV10", "starting_structure": "a measured one from the Crystallography Open Database"}, "ground_state": {"method": "r²SCAN+rVV10", "program": "dft", "energy_above_hull_meV_per_atom": 0, "magnetic_order": "none"}, "notes_on_the_results": {"notes": ["The bands are r²SCAN's, corrected by a fit to HSE06's own levels at 38 k-points. Near the edges the fit misses a point that is left out of it by about 3 meV, on average.", "The bands have a gap of 1.81 eV, against a gap of 1.48 eV in r²SCAN with spin–orbit coupling.", "Within 0.3 eV of their top, the valence bands have maxima at the zone-boundary point k = (1, 0, 0) (one valley). Here k is in the reciprocal axes of the conventional cell. Valleys with a barrier of under 15 meV between them count as one.", "The highest power factor is sought among the dopings of 10¹⁷ to 10²¹ per cm³ that give the coefficient the carriers' own sign, and leave the Fermi level within 0.5 eV of the gap. At 600 and 900 K it is still rising at one of those limits.", "The remaining notes are on the crystal's structure and ground state.", "The crystal's relaxation began in space group C222_1 with 8 atoms in the primitive cell, and ended within 0.03 Å of the higher symmetry of space group Cmcm."]}, "run_times": {"this_property": ["r²SCAN single point, 2 runs (8 atoms): 7 s (36 k-points) and 10 s (180 k-points) on 4 vCPUs.", "r²SCAN single point with band energies, 2 runs (8 atoms, 36 k-points): 6 s (bands at 8 k-points) and 24 s (bands at 70 k-points) on 4 vCPUs (AMD EPYC).", "r²SCAN+SOC single point with band energies, 5 runs (8 atoms, 36 k-points): from 8 s (bands at 14 k-points) to 21 s (bands at 81 k-points) on 16 vCPUs (AMD EPYC), summing to 79 s.", "r²SCAN+SOC single point with band energies, 3 runs (8 atoms, 36 k-points): from 16 s (bands at 4 k-points) to 20 s (bands at 9 k-points) on 4 vCPUs (AMD EPYC), summing to 55 s.", "Gaussian-process model of a hybrid's correction to the bands, 3 runs: 1 s each on 4 vCPUs (AMD EPYC), summing to 3 s.", "HSE06+SOC single point with band energies, 2 runs (8 atoms, 3×3×3 k-mesh, light settings): 87 s (bands at 18 k-points) and 95 s (bands at 12 k-points) on 16 vCPUs (AMD EPYC).", "BoltzTraP2, band interpolation and Boltzmann transport (8 atoms, 8 bands, 262 irreducible k-points): 10 s on 4 vCPUs (AMD EPYC).", "BoltzTraP2, band interpolation and search for valleys (8 atoms, 8 bands, 262 irreducible k-points): 7 s on 4 vCPUs (AMD EPYC).", "Together these used 78 vCPU-minutes."]}}